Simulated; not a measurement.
{"material": "amorphous La₄₁Hf₃₆Ti₂₃ oxide", "family": "amorphous high-κ oxides", "design": {"base": "La", "second": "Ti", "second_percent": 23, "third": "Hf", "third_percent": 36, "fourth": null, "fourth_percent": 0, "nitrogen": 0}, "nominal_atomic_percent": {"Hf": 12.88, "La": 14.67, "O": 64.22, "Ti": 8.23}, "method": "One cell of this glass, which learned potentials quenched from the melt and DFT then relaxed. One cell's values scatter about the glass's. Springs kept the hot anions from pairing. So fast a quench leaves more disorder than a real glass has, and the composition may really crystallise or unmix. VASP then calculated the cells in r²SCAN+rVV10 at one k-point, without spin. A cell counts as relaxed if no force is over 0.15 eV/Å. A learned potential proposes how the ions follow a strain or a field, and directions in which it slides are pinned. That can leave one cell's modulus a fifth too high. The moduli are Voigt's averages, an upper bound. Neighbours are counted within 1.32 times the cation's usual distance to its three nearest anions, and their means are over the cations. The mean bond length averages each kind of bond's median. The formation energy is from the elements' crystals and molecules, whose runs had their own cutoff and k-meshes, with no correction. The electrons' responses are plain r²SCAN's. The spectrum is of independent electrons on a finer mesh, with the empty bands raised by HSE06's shift. Tauc's line is fitted where α is 30,000 to 200,000 per cm, and no gap is given where it ends well below the cells' lowest transitions. The index is at 633 nm, from ε∞ in a finite field, with that spectrum's dispersion.", "check_against_measurements": {"summary": "Against measurements on dense films and bulk glasses of oxides and oxynitrides, this method's mean error, and its root-mean-square error in a change, were: density 1% low and 5% (45 cases); Young's modulus 18% low and 21% (29 cases); index 1% high and 3% (34 cases); dielectric constant κ 3% low and 37% (76 cases); Tauc gap 13% low and 23% (31 cases, and 1 with no value). Over amorphous materials of all sorts, they were 1% high and 2% for 50 bond lengths, and 1% high and 13% for 53 coordination numbers. No formation energy or thermal conductivity was compared.", "properties": {"density": {"bar": "met", "least_change_taken_as_resolved": "12%"}, "Young's modulus": {"bar": "missed, with an error in a change of 21% (23% among films), against a bar of 11% and 64% for predicting no change", "least_change_taken_as_resolved": "26%"}, "refractive index": {"bar": "missed, with an error in a change of 4.1% among films, against a bar of 3.5% and 19% for predicting no change", "least_change_taken_as_resolved": "7%"}, "dielectric constant κ": {"bar": "missed, with an error in a change of 37% (45% among films), against a bar of 15% and 90% for predicting no change", "least_change_taken_as_resolved": "57%"}, "Tauc gap": {"bar": "missed, with an error in a change of 23%, against a bar of 9% and 39% for predicting no change", "least_change_taken_as_resolved": "26%"}, "mean bond length": {"bar": "missed, with an error in a change of 2.7% among films, against a bar of 2% and 22% for predicting no change", "least_change_taken_as_resolved": "4%"}, "mean coordination number": {"bar": "missed, with an error in a change of 13% (15% among films), against a bar of 10% and 69% for predicting no change", "least_change_taken_as_resolved": "17%"}}}, "known_limit": "In the comparison with measurements, five of nine films with much La or Zr had a calculated κ of 1.6 to 1.8 times the measured one, though two of LaLuO₃ had a third too little. So a rise in κ that comes from adding either may not be real.", "atoms_in_the_cell": {"Hf": 13, "La": 14, "O": 63, "Ti": 8}, "density_g_per_cm3": 6.849, "youngs_modulus_gpa": 112.117, "mean_coordination": 6.429, "mean_bond_length_angstrom": 2.26, "formation_energy_ev_per_atom": -3.681, "bulk_modulus_gpa": 95.121, "shear_modulus_gpa": 43.004, "failures": [], "structure_from_the_learned_potential": {"cubic_cell_side_angstrom": 11.139, "positions_angstrom": {"Hf": [[6.091, 5.422, 8.538], [3.027, 10.323, 6.514], [9.076, 0.037, 8.433], [8.412, 10.589, 0.338], [7.994, 9.648, 5.757], [0.331, 1.166, 1.313], [6.45, 3.135, 1.286], [3.2, 4.012, 9.808], [5.378, 7.63, 5.639], [6.987, 3.943, 5.195], [2.978, 0.258, 10.04], [9.505, 2.414, 6.408], [1.758, 1.33, 4.27]], "La": [[6.126, 9.192, 9.131], [10.425, 9.028, 2.864], [3.478, 4.454, 5.575], [8.764, 1.411, 3.3], [5.293, 0.949, 4.609], [2.772, 7.282, 8.164], [8.391, 6.475, 0.279], [9.544, 3.065, 9.976], [6.657, 8.988, 2.617], [11.087, 4.327, 3.242], [9.419, 6.112, 6.483], [1.436, 2.22, 7.706], [5.81, 1.777, 8.118], [2.909, 9.408, 2.565]], "O": [[6.954, 6.877, 9.546], [10.422, 4.013, 7.424], [8.359, 10.203, 3.814], [1.316, 8.286, 3.814], [7.695, 1.959, 5.474], [8.323, 9.698, 9.702], [1.235, 0.939, 10.754], [9.453, 0.031, 6.243], [0.784, 8.698, 1.003], [4.026, 8.472, 10.106], [5.35, 3.083, 6.015], [7.64, 4.164, 0.068], [10.607, 2.045, 4.622], [7.257, 10.535, 7.467], [6.081, 9.585, 5.01], [3.267, 2.078, 9.219], [2.438, 4.775, 3.307], [7.36, 7.698, 6.177], [4.938, 7.645, 3.595], [7.356, 4.753, 7.13], [4.199, 5.856, 9.887], [3.176, 10.861, 4.499], [5.111, 0.214, 9.876], [6.924, 3.049, 3.226], [8.684, 8.69, 1.268], [3.633, 2.3, 3.708], [1.329, 6.494, 10.022], [10.11, 2.662, 1.531], [9.013, 4.212, 5.067], [2.521, 4.693, 7.998], [5.697, 5.522, 4.697], [0.524, 6.519, 7.35], [4.34, 8.821, 6.949], [9.872, 11.059, 1.706], [1.484, 8.829, 6.479], [7.462, 6.146, 2.669], [7.254, 1.183, 1.081], [5.741, 7.148, 1.091], [10.844, 6.152, 1.501], [5.271, 3.735, 9.247], [9.838, 5.561, 9.563], [9.414, 0.782, 10.341], [8.172, 2.0, 8.186], [3.501, 10.738, 0.734], [9.983, 8.694, 5.543], [6.441, 9.937, 0.43], [4.778, 2.115, 0.869], [5.002, 4.516, 2.006], [10.552, 1.476, 7.991], [4.946, 6.314, 7.237], [2.425, 10.472, 8.439], [1.04, 11.066, 2.842], [2.657, 4.075, 0.574], [11.086, 6.095, 4.752], [1.189, 0.25, 6.05], [2.912, 6.755, 5.605], [4.315, 0.663, 6.734], [1.793, 2.908, 5.556], [2.885, 7.101, 1.304], [5.254, 10.842, 2.573], [0.831, 3.696, 9.646], [10.565, 9.773, 8.155], [1.442, 2.469, 2.483]], "Ti": [[1.217, 7.305, 5.327], [4.24, 7.098, 0.076], [5.272, 0.29, 0.798], [1.094, 6.995, 0.669], [3.158, 3.562, 2.248], [11.025, 9.979, 6.506], [0.328, 5.287, 8.804], [5.719, 6.026, 2.823]]}}, "structure_relaxed_by_dft": {"cubic_cell_side_angstrom": 11.11, "positions_angstrom": {"Hf": [[6.079, 5.395, 8.54], [3.014, 10.289, 6.493], [9.056, 0.041, 8.427], [8.392, 10.555, 0.342], [7.952, 9.625, 5.753], [0.329, 1.165, 1.298], [6.417, 3.118, 1.267], [3.189, 3.989, 9.779], [5.332, 7.603, 5.624], [6.965, 3.934, 5.187], [2.97, 0.243, 9.998], [9.479, 2.401, 6.389], [1.754, 1.311, 4.247]], "La": [[6.11, 9.138, 9.101], [10.403, 9.011, 2.858], [3.459, 4.438, 5.564], [8.726, 1.428, 3.27], [5.279, 0.942, 4.588], [2.778, 7.268, 8.157], [8.392, 6.465, 0.276], [9.537, 3.061, 9.957], [6.649, 8.951, 2.617], [11.063, 4.302, 3.273], [9.392, 6.107, 6.468], [1.44, 2.213, 7.667], [5.793, 1.764, 8.09], [2.915, 9.371, 2.549]], "O": [[6.942, 6.866, 9.526], [10.416, 4.007, 7.405], [8.315, 10.199, 3.815], [1.317, 8.272, 3.811], [7.669, 1.949, 5.469], [8.306, 9.668, 9.677], [1.241, 0.946, 10.716], [9.427, 0.035, 6.251], [0.784, 8.68, 0.983], [3.984, 8.445, 10.091], [5.335, 3.084, 6.013], [7.625, 4.167, 0.076], [10.573, 2.013, 4.595], [7.226, 10.522, 7.459], [6.046, 9.547, 5.001], [3.263, 2.062, 9.175], [2.431, 4.777, 3.3], [7.332, 7.678, 6.175], [4.896, 7.632, 3.572], [7.347, 4.74, 7.114], [4.193, 5.825, 9.846], [3.162, 10.81, 4.481], [5.094, 0.199, 9.839], [6.891, 3.04, 3.215], [8.674, 8.663, 1.262], [3.629, 2.299, 3.697], [1.332, 6.485, 9.992], [10.085, 2.668, 1.521], [8.996, 4.187, 5.042], [2.53, 4.666, 7.951], [5.68, 5.509, 4.684], [0.544, 6.509, 7.318], [4.338, 8.811, 6.953], [9.846, 11.036, 1.707], [1.48, 8.797, 6.457], [7.436, 6.219, 2.686], [7.241, 1.183, 1.071], [5.713, 7.135, 1.073], [10.809, 6.139, 1.52], [5.28, 3.7, 9.264], [9.821, 5.554, 9.53], [9.417, 0.78, 10.329], [8.155, 1.993, 8.176], [3.492, 10.696, 0.724], [9.921, 8.671, 5.544], [6.428, 9.898, 0.424], [4.748, 2.098, 0.852], [4.992, 4.504, 1.995], [10.529, 1.484, 7.983], [4.944, 6.302, 7.241], [2.393, 10.429, 8.405], [1.037, 11.031, 2.823], [2.661, 4.082, 0.572], [11.053, 6.096, 4.738], [1.173, 0.242, 6.024], [2.964, 6.769, 5.57], [4.26, 0.691, 6.704], [1.76, 2.912, 5.504], [2.862, 7.063, 1.319], [5.235, 10.804, 2.563], [0.868, 3.699, 9.626], [10.554, 9.756, 8.158], [1.452, 2.455, 2.461]], "Ti": [[1.243, 7.278, 5.313], [4.205, 7.056, 0.08], [5.257, 0.271, 0.787], [1.084, 6.97, 0.668], [3.142, 3.554, 2.244], [10.986, 9.944, 6.497], [0.332, 5.267, 8.757], [5.691, 6.024, 2.813]]}}, "run_times": ["melt and quench on the learned potential PET-MAD-S 1.6 (with VASP's single points, to correct its pressure), 6 runs (98 to 103 atoms): 8,024 to 16,709 s each on 4 vCPUs (AMD EPYC).", "r²SCAN+rVV10 relaxation in VASP, 6 runs (98 to 103 atoms): 367 to 2,422 s each on 16 vCPUs (AMD EPYC, Intel Xeon).", "r²SCAN response to a field in VASP, 4 runs (98 to 103 atoms): 1,535 to 4,609 s each on 16 vCPUs (AMD EPYC, Intel Xeon).", "r²SCAN+rVV10 force constants in VASP, 4 runs (98 to 103 atoms): 903 to 1,500 s each on 16 vCPUs (AMD EPYC, Intel Xeon).", "r²SCAN+rVV10 elastic constants in VASP, 6 runs (98 to 103 atoms): 2,072 to 3,828 s each on 16 vCPUs (AMD EPYC).", "HSE06 levels in VASP, 4 runs (98 to 103 atoms): 394 to 582 s each on 16 vCPUs (AMD EPYC, Intel Xeon).", "r²SCAN optical spectrum in VASP, 4 runs (98 to 103 atoms): 975 to 1,465 s each on 16 vCPUs (AMD EPYC, Intel Xeon)."]}